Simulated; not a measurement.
{"material": "amorphous Al₀.₆Si₀.₄O₀.₆₈N₀.₆₈ on 4H-SiC", "family": "amorphous insulators on GaN and silicon carbide", "design": {"channel": "4H-SiC", "host": "Al", "guest": "Si", "share": 0.4, "nitrogen": 0.5}, "what": "one cell of amorphous Al₀.₆Si₀.₄O₀.₆₈N₀.₆₈", "formula": "Al33N37O38Si22", "method": "Quenched from the melt with the learned potential PET-MAD, which also gave the vibrations, and relaxed with its cell in r²SCAN (our DFT code). The gap with vibrations is from one snapshot, so its difference from the gap at rest is noisy. A gap is at Γ. It passes over one filled level for every 20 anions, and up to as many empty ones that are spread over fewer than ten atoms. The optical permittivity is from r²SCAN in VASP.", "check_against_measurements": {"summary": "Barriers for holes were compared with 18 photoemission values from three groups, mostly of simple oxides on GaN. A change of insulator within one group's values was 0.63 eV off, against 1.03 eV for predicting no change, but among the metal oxides alone it was hardly better than predicting no change. Barriers for electrons failed the same check (1.6 eV off, no better than no change), and oxynitrides, the interface's own dipole and the other properties are unchecked.", "properties": {"barrier for holes": {"bar": "missed, with an error in a change of 0.63 eV, where 0.5 was allowed and predicting no change gives 1.03", "least_change_taken_as_resolved": "0.65 eV"}}, "failed": {"barrier for electrons": "an error in a change of 1.63 eV, against a bar of 0.50 and 1.60 for predicting no change"}}, "known_limit": "Against 12 measured cases on GaN and SiC, ten of this method's conduction edges were within about 0.8 eV, as often high as low. MgO's was about 3 eV too low, and that of an oxide of Al and Ti 1.5 eV too high. So a change in the barrier for electrons between insulators was no better than predicting none.", "caveats": ["By our own rule, a cell is partly crystallised if its cations' strongest Bragg peak is over half a perfect crystal's. Glassy ones have 0.15 to 0.4 of it, and some lie between.", "The hybrid's gaps of these glasses can miss those of real films by about 2 eV either way. Silica's is 9.9 eV against a measured 8.9 (Afanas'ev and Stesmans, 2000), and MgO's barriers on GaN are 2.3 eV for holes and 0.1 for electrons, against a measured 1.2 and 2.8 (Supardan and colleagues, 2019)."], "quench_ps": 14.1, "partly_crystallised": false, "density_g_cm3": 2.571, "optical_permittivity_zz": 2.976, "gap_ev": {"r2scan": 3.469, "hse06": 4.335, "dielectric_dependent_pbe0": 5.814, "dielectric_dependent_pbe0_with_vibrations": 5.612}, "cations": {"Al": {"anions_around": 4.0, "median_bond_angstrom": 1.844}, "Si": {"anions_around": 3.909, "median_bond_angstrom": 1.698}}, "largest_force_left_ev_angstrom": 0.046, "structure_from_learned_potential": {"lattice_angstrom": [[11.946, 0.0, 0.0], [0.0, 11.946, 0.0], [0.0, 0.0, 11.946]], "sites_fractional": [["O", 0.9297, 0.5913, 0.5698], ["O", 0.1391, 0.4437, 0.2483], ["N", 0.3671, 0.7889, 0.9277], ["O", 0.2758, 0.5589, 0.6207], ["Al", 0.4882, 0.8437, 0.6444], ["N", 0.1944, 0.8794, 0.7226], ["N", 0.3561, 0.1129, 0.4132], ["Si", 0.9093, 0.761, 0.124], ["O", 0.7665, 0.9906, 0.9882], ["Al", 0.0547, 0.939, 0.0122], ["Si", 0.1484, 0.4001, 0.1226], ["Si", 0.0838, 0.881, 0.2594], ["Si", 0.993, 0.3826, 0.768], ["Al", 0.7302, 0.3266, 0.4638], ["Al", 0.2953, 0.8925, 0.8441], ["Al", 0.599, 0.2268, 0.6213], ["N", 0.8028, 0.7123, 0.7735], ["N", 0.2876, 0.3964, 0.0876], ["Al", 0.2947, 0.6647, 0.5048], ["Al", 0.7487, 0.7126, 0.2673], ["N", 0.4564, 0.9307, 0.7807], ["N", 0.0175, 0.8537, 0.1374], ["O", 0.6686, 0.5327, 0.8553], ["N", 0.7034, 0.0565, 0.1851], ["Al", 0.0164, 0.0761, 0.3749], ["Si", 0.2711, 0.6834, 0.3004], ["O", 0.6161, 0.5725, 0.4187], ["Si", 0.8074, 0.137, 0.4904], ["N", 0.9111, 0.6984, 0.9962], ["O", 0.7886, 0.8279, 0.1613], ["O", 0.8428, 0.4172, 0.4674], ["Al", 0.0822, 0.9772, 0.7968], ["O", 0.704, 0.6585, 0.01], ["O", 0.5782, 0.8489, 0.0439], ["Si", 0.9711, 0.1772, 0.1364], ["Al", 0.2524, 0.2246, 0.4798], ["O", 0.7979, 0.0147, 0.4186], ["Si", 0.6986, 0.6714, 0.8671], ["N", 0.5353, 0.2041, 0.7661], ["N", 0.5239, 0.1055, 0.5799], ["Al", 0.9564, 0.3818, 0.0272], ["Al", 0.1909, 0.4121, 0.6211], ["O", 0.1133, 0.1326, 0.8344], ["O", 0.0172, 0.0851, 0.0366], ["N", 0.3884, 0.7014, 0.3833], ["O", 0.1619, 0.733, 0.5522], ["Al", 0.8179, 0.2226, 0.7406], ["O", 0.9491, 0.1455, 0.4998], ["Si", 0.6, 0.26, 0.8835], ["N", 0.0051, 0.9116, 0.3897], ["N", 0.8799, 0.4744, 0.7772], ["O", 0.214, 0.9495, 0.4956], ["Si", 0.7865, 0.1009, 0.2872], ["O", 0.1429, 0.1488, 0.4064], ["Si", 0.3645, 0.6503, 0.9257], ["O", 0.3946, 0.7234, 0.6324], ["O", 0.6054, 0.6918, 0.2263], ["Al", 0.42, 0.3082, 0.7797], ["N", 0.825, 0.4627, 0.0066], ["N", 0.4931, 0.3593, 0.9156], ["Al", 0.1239, 0.5481, 0.8771], ["Al", 0.5219, 0.5085, 0.9064], ["Si", 0.6128, 0.5151, 0.5389], ["O", 0.8497, 0.8565, 0.5956], ["O", 0.7842, 0.7733, 0.3881], ["N", 0.2978, 0.2557, 0.8509], ["O", 0.6185, 0.178, 0.9875], ["Al", 0.3458, 0.324, 0.9746], ["Al", 0.3711, 0.5222, 0.1405], ["O", 0.1518, 0.0019, 0.252], ["N", 0.0818, 0.4289, 0.5001], ["Al", 0.4571, 0.0725, 0.7196], ["Si", 0.0368, 0.1785, 0.6166], ["N", 0.7224, 0.3143, 0.8329], ["O", 0.4608, 0.5048, 0.2514], ["N", 0.8586, 0.6351, 0.1897], ["Si", 0.7794, 0.4372, 0.8702], ["Si", 0.831, 0.5949, 0.0555], ["O", 0.9767, 0.3167, 0.8952], ["Al", 0.1831, 0.45, 0.3846], ["Al", 0.1396, 0.7397, 0.6966], ["Al", 0.2365, 0.0362, 0.3677], ["N", 0.1195, 0.4407, 0.7605], ["O", 0.1756, 0.9451, 0.9267], ["N", 0.8684, 0.1147, 0.8353], ["N", 0.9614, 0.9082, 0.8785], ["Si", 0.2202, 0.1849, 0.7574], ["O", 0.7471, 0.9282, 0.7806], ["N", 0.1713, 0.2441, 0.6246], ["N", 0.9287, 0.1141, 0.2557], ["Al", 0.8598, 0.875, 0.4496], ["Al", 0.8353, 0.5843, 0.68], ["O", 0.6305, 0.8129, 0.6335], ["Al", 0.9468, 0.7484, 0.8587], ["Si", 0.836, 0.9845, 0.8662], ["O", 0.0761, 0.477, 0.0196], ["N", 0.1764, 0.791, 0.3153], ["O", 0.2138, 0.5929, 0.3941], ["Si", 0.7524, 0.8302, 0.6853], ["N", 0.4662, 0.5969, 0.0246], ["Si", 0.4441, 0.0424, 0.4918], ["N", 0.2953, 0.3685, 0.4546], ["O", 0.3761, 0.3605, 0.6558], ["N", 0.9552, 0.2725, 0.685], ["O", 0.2847, 0.6369, 0.1763], ["O", 0.4367, 0.9133, 0.5229], ["N", 0.065, 0.6744, 0.8042], ["N", 0.0485, 0.293, 0.1172], ["N", 0.2979, 0.0774, 0.6974], ["Al", 0.4288, 0.3911, 0.5224], ["Al", 0.1266, 0.8331, 0.4534], ["Al", 0.5701, 0.6991, 0.083], ["N", 0.7498, 0.2012, 0.6011], ["Al", 0.5059, 0.8483, 0.9029], ["N", 0.4256, 0.5757, 0.8103], ["N", 0.5918, 0.3658, 0.5262], ["O", 0.5906, 0.7424, 0.8485], ["O", 0.4797, 0.5331, 0.5814], ["O", 0.247, 0.5902, 0.9386], ["N", 0.7525, 0.207, 0.377], ["N", 0.0691, 0.0401, 0.648], ["O", 0.7022, 0.5532, 0.6274], ["Al", 0.6959, 0.9252, 0.1046], ["Al", 0.9896, 0.1699, 0.908], ["O", 0.8562, 0.2178, 0.066], ["Si", 0.2028, 0.9901, 0.6296], ["Al", 0.7374, 0.1312, 0.0526], ["Si", 0.398, 0.5931, 0.6781], ["Al", 0.5073, 0.6186, 0.3273], ["Si", 0.9552, 0.4758, 0.5089]]}, "structure_after_r2scan": {"lattice_angstrom": [[11.755, -0.113, 0.138], [-0.113, 12.265, -0.087], [0.138, -0.087, 11.805]], "sites_fractional": [["O", 0.9396, 0.5827, 0.5664], ["O", 0.1467, 0.4319, 0.253], ["N", 0.3549, 0.7768, 0.9255], ["O", 0.2803, 0.5451, 0.6164], ["Al", 0.4837, 0.838, 0.6436], ["N", 0.1864, 0.8854, 0.7263], ["N", 0.3664, 0.1064, 0.4254], ["Si", 0.8974, 0.7655, 0.1301], ["O", 0.7456, 0.0068, 0.9853], ["Al", 0.0471, 0.9435, 0.0216], ["Si", 0.1473, 0.3983, 0.1218], ["Si", 0.0848, 0.8776, 0.263], ["Si", 0.9866, 0.3833, 0.7717], ["Al", 0.7397, 0.3506, 0.4066], ["Al", 0.2857, 0.8843, 0.8513], ["Al", 0.5956, 0.2001, 0.6396], ["N", 0.8043, 0.7116, 0.7733], ["N", 0.2877, 0.3968, 0.0806], ["Al", 0.289, 0.6598, 0.5068], ["Al", 0.723, 0.6961, 0.2981], ["N", 0.4442, 0.9188, 0.7845], ["N", 0.0124, 0.8556, 0.1435], ["O", 0.6692, 0.5318, 0.851], ["N", 0.6989, 0.0535, 0.1959], ["Al", 0.0181, 0.0772, 0.3817], ["Si", 0.2564, 0.6776, 0.3013], ["O", 0.6245, 0.6252, 0.4073], ["Si", 0.8054, 0.1508, 0.4976], ["N", 0.9154, 0.6915, 0.0053], ["O", 0.7855, 0.8392, 0.1336], ["O", 0.8615, 0.4299, 0.4225], ["Al", 0.0778, 0.9843, 0.8041], ["O", 0.7009, 0.6569, 0.0082], ["O", 0.5671, 0.8502, 0.0414], ["Si", 0.9691, 0.1784, 0.1411], ["Al", 0.2637, 0.2213, 0.4792], ["O", 0.7975, 0.0257, 0.4275], ["Si", 0.6972, 0.6685, 0.866], ["N", 0.5377, 0.1794, 0.7921], ["N", 0.5362, 0.074, 0.5957], ["Al", 0.9473, 0.3803, 0.0359], ["Al", 0.1785, 0.4142, 0.6236], ["O", 0.1231, 0.1421, 0.8414], ["O", 0.0138, 0.0888, 0.0389], ["N", 0.3744, 0.7074, 0.382], ["O", 0.1608, 0.7326, 0.5568], ["Al", 0.8174, 0.2196, 0.7507], ["O", 0.9514, 0.1522, 0.504], ["Si", 0.5979, 0.2576, 0.8997], ["N", 0.0079, 0.9194, 0.3948], ["N", 0.8751, 0.4738, 0.7779], ["O", 0.2125, 0.9474, 0.4985], ["Si", 0.7874, 0.0969, 0.2949], ["O", 0.1522, 0.1436, 0.403], ["Si", 0.3611, 0.6422, 0.9222], ["O", 0.3928, 0.7144, 0.6302], ["O", 0.5908, 0.704, 0.2213], ["Al", 0.4433, 0.2982, 0.766], ["N", 0.8181, 0.4649, 0.0146], ["N", 0.4953, 0.3619, 0.9061], ["Al", 0.1147, 0.5506, 0.8799], ["Al", 0.5221, 0.5077, 0.9016], ["Si", 0.6252, 0.5359, 0.5101], ["O", 0.8511, 0.8525, 0.5943], ["O", 0.7787, 0.8013, 0.3718], ["N", 0.3007, 0.2819, 0.8191], ["O", 0.6096, 0.1985, 0.0179], ["Al", 0.3387, 0.3454, 0.9507], ["Al", 0.3676, 0.522, 0.1392], ["O", 0.1744, 0.9831, 0.2514], ["N", 0.0878, 0.4196, 0.4972], ["Al", 0.4564, 0.0578, 0.7343], ["Si", 0.0371, 0.1816, 0.6201], ["N", 0.7223, 0.3112, 0.8444], ["O", 0.455, 0.5136, 0.255], ["N", 0.8369, 0.645, 0.1993], ["Si", 0.7755, 0.4362, 0.8761], ["Si", 0.8253, 0.5966, 0.0634], ["O", 0.9675, 0.3182, 0.8996], ["Al", 0.2001, 0.4402, 0.3867], ["Al", 0.137, 0.7464, 0.7018], ["Al", 0.2452, 0.0324, 0.3705], ["N", 0.1132, 0.4443, 0.7639], ["O", 0.1718, 0.9494, 0.9334], ["N", 0.8758, 0.112, 0.8368], ["N", 0.9541, 0.9093, 0.8884], ["Si", 0.2237, 0.189, 0.7483], ["O", 0.7466, 0.9246, 0.7831], ["N", 0.174, 0.2464, 0.6205], ["N", 0.9327, 0.1112, 0.2604], ["Al", 0.8572, 0.8872, 0.4497], ["Al", 0.8398, 0.5822, 0.6786], ["O", 0.6283, 0.8072, 0.6372], ["Al", 0.9457, 0.7502, 0.869], ["Si", 0.8309, 0.9878, 0.871], ["O", 0.0696, 0.4749, 0.0272], ["N", 0.1552, 0.7746, 0.3197], ["O", 0.21, 0.5835, 0.3976], ["Si", 0.7525, 0.8265, 0.6878], ["N", 0.4633, 0.5955, 0.0211], ["Si", 0.4469, 0.0304, 0.5038], ["N", 0.3143, 0.3619, 0.459], ["O", 0.491, 0.3107, 0.6244], ["N", 0.9552, 0.2731, 0.6896], ["O", 0.2753, 0.6298, 0.1762], ["O", 0.4303, 0.9027, 0.5229], ["N", 0.0654, 0.6775, 0.81], ["N", 0.0466, 0.2922, 0.1157], ["N", 0.3014, 0.08, 0.6951], ["Al", 0.4619, 0.3862, 0.4975], ["Al", 0.1226, 0.8319, 0.459], ["Al", 0.5668, 0.7035, 0.077], ["N", 0.7461, 0.1952, 0.6161], ["Al", 0.4972, 0.8393, 0.903], ["N", 0.427, 0.569, 0.8037], ["N", 0.6115, 0.4103, 0.4497], ["O", 0.5867, 0.7359, 0.8523], ["O", 0.4902, 0.53, 0.571], ["O", 0.2452, 0.5759, 0.9357], ["N", 0.757, 0.2101, 0.3783], ["N", 0.0698, 0.0481, 0.6546], ["O", 0.7122, 0.5626, 0.607], ["Al", 0.6858, 0.9297, 0.1039], ["Al", 0.9935, 0.1759, 0.9118], ["O", 0.8495, 0.2199, 0.081], ["Si", 0.2018, 0.9923, 0.6329], ["Al", 0.7266, 0.1358, 0.0678], ["Si", 0.4033, 0.5869, 0.67], ["Al", 0.4937, 0.6352, 0.3209], ["Si", 0.966, 0.4771, 0.4923]]}, "run_times": ["r²SCAN and HSE06 on the channel's crystal in our DFT code (8 atoms): 8 s on 16 vCPUs (Intel Xeon).", "melt, quench and vibrations of the glass with PET-MAD, 6 runs (130 atoms): 3,363 to 4,250 s each on 4 vCPUs (AMD EPYC).", "r²SCAN relaxation of the glass in our DFT code, 6 runs (130 atoms): 141 to 482 s each on 16 vCPUs (AMD EPYC, Intel Xeon).", "levels of the glass in our DFT code, once with HSE06 and twice with dielectric-dependent PBE0, 6 runs (130 atoms): 267 to 592 s each on 16 vCPUs (Intel Xeon).", "melt and quench of the insulator on the channel with PET-MAD, 10 runs (300 atoms): 1,216 to 1,930 s each on 16 vCPUs (AMD EPYC, Intel Xeon).", "r²SCAN relaxation of the stack in our DFT code, 10 runs (396 atoms): 212 to 589 s each on 16 vCPUs (Intel Xeon)."]}